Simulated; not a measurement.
{"material": "amorphous W₇₁Ni₂₉", "nominal_atomic_percent": {"Ni": 29.0, "W": 71.0}, "how_its_cells_were_made": "The learned potential PET-MAD-S 1.6 cooled 6 melts of about 100 atoms (starting temperature 2800 to 3000 K) at 22 to 68 K/ps, with its pressure corrected to DFT's, to 45% of their starting temperature, and then to 300 K in a few ps. VASP, in r²SCAN at one k-point, without spin, then relaxed each glass's atoms and volume at 0 K. So fast a quench leaves more disorder than a real glass has, and the composition may really crystallise or unmix.", "cell": "Number 4 of 5. One cell's values scatter about the glass's.", "atoms_in_the_cell": {"Ni": 29, "W": 71}, "structure": {"method": "A learned potential's quench, relaxed in r²SCAN by VASP.", "cubic_cell_side_angstrom": 11.353, "positions_angstrom": {"Ni": [[6.31, 9.99, 4.19], [9.1, 2.95, 10.63], [6.96, 10.53, 10.77], [4.95, 7.05, 7.62], [10.06, 9.17, 9.6], [0.59, 9.85, 11.32], [10.53, 9.76, 5.29], [4.14, 6.24, 0.79], [1.61, 5.21, 9.09], [4.27, 9.39, 3.02], [6.16, 2.35, 2.09], [1.93, 8.81, 3.28], [2.99, 9.59, 10.41], [11.18, 3.82, 9.71], [7.75, 9.72, 8.64], [4.12, 1.76, 0.94], [6.56, 6.23, 1.1], [7.56, 8.93, 2.08], [2.55, 3.52, 10.56], [2.7, 3.96, 6.52], [1.56, 9.09, 5.48], [4.66, 11.17, 10.83], [5.45, 9.63, 6.85], [5.58, 0.56, 5.88], [4.35, 2.08, 9.69], [7.32, 3.99, 0.53], [3.28, 3.68, 4.01], [3.14, 3.95, 1.56], [9.94, 10.87, 7.7]], "W": [[0.65, 2.77, 5.17], [0.05, 0.28, 1.52], [7.32, 5.56, 4.34], [9.91, 0.81, 5.45], [3.89, 7.9, 5.26], [1.1, 7.84, 9.81], [6.45, 1.6, 11.14], [10.79, 9.07, 2.56], [5.33, 9.05, 9.36], [8.48, 0.74, 9.38], [4.07, 4.69, 8.58], [5.36, 4.69, 2.69], [9.07, 4.01, 8.27], [9.02, 10.75, 3.23], [10.51, 6.51, 8.6], [7.63, 7.13, 8.5], [6.65, 7.67, 5.85], [6.13, 0.36, 8.54], [2.22, 6.67, 7.2], [8.77, 8.11, 4.22], [3.55, 7.01, 9.84], [8.78, 6.58, 2.04], [5.86, 7.5, 3.23], [6.73, 3.33, 9.27], [0.54, 2.76, 0.59], [7.82, 10.56, 6.06], [10.25, 5.1, 4.06], [4.62, 5.43, 5.45], [10.39, 2.17, 3.13], [10.82, 0.98, 10.32], [3.61, 10.48, 5.26], [1.72, 5.56, 4.94], [7.71, 8.18, 10.99], [6.18, 10.97, 1.74], [3.58, 0.15, 8.05], [1.35, 5.55, 0.27], [10.73, 1.96, 7.7], [1.08, 4.21, 2.79], [11.15, 7.21, 5.57], [8.71, 5.62, 10.49], [2.3, 0.91, 10.82], [4.63, 0.86, 3.41], [2.14, 1.69, 2.58], [1.08, 0.09, 6.55], [10.5, 7.49, 0.21], [4.86, 2.6, 7.3], [8.99, 3.39, 5.5], [3.27, 6.42, 3.02], [5.95, 6.09, 10.03], [0.32, 8.89, 7.52], [9.17, 8.5, 7.06], [1.1, 10.78, 9.07], [5.17, 8.59, 0.57], [1.88, 2.5, 8.35], [0.38, 6.71, 2.64], [5.92, 3.09, 4.88], [8.69, 1.49, 1.27], [4.9, 4.02, 11.27], [2.87, 10.61, 1.49], [7.63, 1.86, 6.98], [7.45, 1.2, 4.03], [2.18, 7.97, 0.94], [2.97, 9.05, 7.74], [8.97, 5.95, 6.34], [8.09, 3.67, 2.82], [6.62, 4.87, 7.11], [0.09, 4.6, 6.96], [10.15, 4.58, 1.14], [3.1, 1.63, 5.51], [9.35, 10.24, 0.45], [0.82, 11.24, 3.99]]}}, "density": {"method": "The volume that VASP's r²SCAN gave after the learned potential's quench.", "known_error": "Against 31 measured amorphous metals it was 3% high on average, and its root-mean-square error in a change was 9%.", "g_per_cm3": 16.7}, "resistivity": {"method": "Calculated by the Kubo–Greenwood formula, in r²SCAN without spin, by our plane-wave PAW DFT code, at 500 eV on a shifted 3×3×3 mesh. The formula's delta function is broadened to a half-width of 0.1 eV at 1/e of its height. The conductivity is averaged over the axes. The structure is VASP's relaxed one, with no thermal motion, so the temperature enters only by the Fermi function. Spin–orbit coupling, localisation beyond the cell, and a real sample's impurities, voids and surfaces are left out.", "known_error": "It narrowly missed our bar on 93 measured amorphous metals with under 40% of Mn, Fe and Co. It was about 10% low on average, and the root-mean-square error of the logarithm was 26% (32% among films), against 53% for one constant. By a split made afterwards, the 71 that are based on transition metals give 21% against 28%, with 83% of clearly different pairs in the right order, where our bar is 85%. All ten that measure over 300 µΩ cm came out at 0.4 to 0.7 of that. Only one of the 93 held nitrogen, and none was a boride or phosphide of an early transition metal.", "cautions": ["Some of these results are doubtful; see the notes after them."], "at_300_k_microohm_cm": 127.0, "at_other_broadenings_microohm_cm": {"0.05 eV": 128.0, "0.2 eV": 131.0, "0.4 eV": 127.0}, "notes_on_the_results": {"cautions": ["In this cell, Bragg reflections are stronger than in most of our glasses, and such partial order can lower the resistivity.", "Among the checked alloys that were calculated at 100 to 200 µΩ cm, one constant did as well as this method (22%), so a small difference from another such alloy may not be real."]}}, "density_of_states": {"method": "Our sums over the same levels, in r²SCAN without spin, by our plane-wave PAW DFT code, each broadened by exp(−x²/s²) with s = 0.15 eV, and counting both spins.", "known_error": "It wasn't checked against measurements. A measured Sommerfeld coefficient is larger than the bare one, by the electrons' coupling to vibrations and spins.", "at_the_fermi_level_per_ev_and_atom": 0.75}, "run_times": ["r²SCAN ground state and Kubo–Greenwood sums in our DFT code (100 atoms): 290 s on 16 vCPUs (AMD EPYC)."]}